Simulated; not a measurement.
{"formula": "Ti2NbZn2", "space_group": "P-1", "property": "electric field gradients and quadrupole couplings", "method": {"name": "r²SCAN", "program": "dft", "known_error": "In our tests on 74 crystals, 83 quadrupole couplings of various elements lay typically 10% from the measured ones, and within 25% four times in five, though small ones can be far off."}, "notes": ["The gradients are for atoms at rest. Vzz is the tensor's principal value of largest size. A coupling is the size of eQVzz/h, for the isotope's tabulated quadrupole moment Q (Stone, IAEA, INDC(NDS)-0833, 2021). A site's number counts its element's sites in the structure's order."], "caution": "Some of these results are doubtful; see the notes after them.", "structure": {"cell": {"a": 4.836, "b": 5.268, "c": 7.415, "alpha": 107.33, "beta": 92.28, "gamma": 115.79}, "sites": [["Ti", "2i", 0.0034, 0.3787, 0.1466], ["Ti", "2i", 0.3677, 0.3607, 0.6298], ["Nb", "2i", 0.2049, 0.9936, 0.2415], ["Zn", "2i", 0.2048, 0.7745, 0.545], ["Zn", "2i", 0.4261, 0.2249, 0.9561]], "relaxed_in": "r²SCAN", "starting_structure": "a calculated one from the Alexandria database"}, "values": {"sites": {"Ti1": {"Vzz_1e21_V_per_m2": 1.48, "asymmetry": 0.64, "isotope": "49Ti", "quadrupole_coupling_size_MHz": 8.81, "highest_NQR_line_MHz": 1.81}, "Ti2": {"Vzz_1e21_V_per_m2": -1.37, "asymmetry": 0.97, "isotope": "49Ti", "quadrupole_coupling_size_MHz": 8.17, "highest_NQR_line_MHz": 1.57}, "Nb": {"Vzz_1e21_V_per_m2": -2.46, "asymmetry": 0.23, "Vzz_axis": "at 68° to its shortest bond (to Zn)", "isotope": "93Nb", "quadrupole_coupling_size_MHz": 19.1, "highest_NQR_line_MHz": 3.16}, "Zn1": {"Vzz_1e21_V_per_m2": -4.56, "asymmetry": 0.57, "isotope": "67Zn", "quadrupole_coupling_size_MHz": 13.5, "highest_NQR_line_MHz": 3.82}, "Zn2": {"Vzz_1e21_V_per_m2": -4.82, "asymmetry": 0.64, "isotope": "67Zn", "quadrupole_coupling_size_MHz": 14.2, "highest_NQR_line_MHz": 4.0}}}, "ground_state": {"method": "r²SCAN", "program": "dft", "energy_above_hull_meV_per_atom": 115, "magnetic_order": "none"}, "notes_on_the_results": {"notes": ["By Löwdin's projections, Nb's d orbitals hold 4.87 electrons, and dxy + dx²−y² − (dxz + dyz)/2 − dz² is +0.03, with z along the axis of Vzz. These counts move charge from anions to cations, so they compare only between sites with like neighbours, and to about 0.03 electron. A positive imbalance makes Vzz more positive, but uneven p orbitals, which aren't counted, often outweigh it.", "At Ti1, Ti2, Zn1 and Zn2, a coarser mesh of k-points may change the gradient by up to a quarter, or by 0.04 × 10²¹ V/m² where it is small.", "Where the asymmetry is near 1, Vzz's sign and axis say little."]}, "run_times": {"this_property": ["r²SCAN single point with electric field gradients, 2 runs (10 atoms): 53 s (1,248 k-points) and 84 s (2,700 k-points) on 16 vCPUs.", "r²SCAN single point (10 atoms, 540 k-points): 27 s on 16 vCPUs (Intel Xeon).", "Together these used 44 vCPU-minutes."]}}